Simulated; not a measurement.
{"property": "binding energies and charge levels of a defect pair", "host": "α-quartz SiO₂", "formula": "SiO2", "space_group": "P3_221", "defect": "Al on a site of Si next to C on a site of Si", "symbol": "Al_Si–C_Si", "method": "The defects' values and the gaps are calculated by DFT, and not measured. The main ones are the hybrid HSE06's, with PBE0's and r²SCAN's beside them where those were obtained. The program is the DFT code, a plane-wave PAW code, at 420 eV, with one mean-value k-point in each supercell. In every functional the cell is held at r²SCAN's lattice, and the host's sites and the distances between them are r²SCAN's. At each charge r²SCAN relaxed many starts in the small cell (sites, bonds made or broken, spins and random moves), and the best of those in the main cell. HSE06 then relaxed the best few at the charges that might be stable, with further starts where a carrier might settle on one atom. PBE0, whose gap is wider, relaxed HSE06's lowest states again. Charged cells have Kumagai and Oba's correction (Phys. Rev. B 89, 195205), by our own code, with the static permittivity. Band edges are the perfect crystal's in the same functional, a hybrid's from a coarse mesh plus r²SCAN's change to a fine one, and they aren't shifted to the measured gap. As a check of the size, r²SCAN's lowest structures were relaxed again in the large cell. There is no spin–orbit coupling, dispersion term or vibrational energy. Each run's spin is collinear and fixed. Open shells with no net spin were tried only on dangling bonds in a covalent crystal, or where some moments had turned over by themselves. Holes on separate anions were mostly tried only with parallel spins, so their net spin is undecided.", "known_error": "Against 60 measured levels of pairs, most of them in Si and none a deep one in an oxide, this method's HSE06 missed by 0.09 eV on average and by at most 0.42, so close levels or spins may be in the wrong order, and 14 of the 60 came out metastable or at or beyond a band's edge. Against 18 measured binding energies HSE06 missed by 0.21 eV on average and by at most 0.74, nearly always binding too strongly. Other functionals' values weren't checked against measurements. Levels in wide-gap oxides and nitrides are probably less sure, since they move with the share of exact exchange. The large cell moved about 95% of r²SCAN's levels and bindings by 0.09 eV or less, though it tends to move a layered host's further. Searching 61 defects again, with three times the random moves, found a lower state in HSE06 for 5 of them, by 0.2 to 0.5 eV, and at 7 of 183 stable charges.", "definitions": "The two parts are nearest neighbours of their kinds of site, and an interstitial lies beside its partner or on an atom beside it. A binding energy is the separate parts' energy less the pair's, so it's positive where they attract. At a fixed charge the parts share it in the cheapest way that their counted states allow, which may leave a hole (h⁺) or an electron (e⁻) to the crystal. At a given Fermi level each has its own stable charge, and electrons come and go at that level. A neutral defect is the lowest of its neutral state and its charged ones with their carriers given to the crystal, at the band's edge or self-trapped. Each charge has the lowest sites, shape and spin that were found for it, so a level may join states on unlike sites. Levels are thermodynamic. Stable charges, structures and unlabelled values are HSE06's. A level at or just beyond an edge is of a localised state, and may lie inside the real gap, above all where HSE06's is too narrow. Another functional's values are for the same charges, from its own valence band, and may lie outside its own gap. They're left out where no such state was obtained in it, or its lowest isn't counted. A state isn't counted if a carrier has over 30% of its weight spread on the far half of the atoms, so shallow, hydrogen-like levels are missing, and such a donor or acceptor shows as charged across the gap. Nor is one in which the host breaks down at an extreme charge, by joining its anions with more holes than the parts bring or by further atoms leaving their sites, though most that have a milder charge's shape do count, as do most pairs with v_O at +2. Such states weren't searched in full. A state's energy is its cell's less the perfect cell's, with its electrons exchanged at the valence band's top and no reservoir for its atoms. Its nearest atoms are in Å from its middle. An atom's moment is the spin in its share of the cell, which can be a neighbour's dangling bond's. A small v is a vacancy.", "notes_with_values_in_HSE06_unless_they_name_another_method": ["Some of these results are doubtful; see the notes after them."], "band_gap_eV": {"HSE06": 7.78, "PBE0": 8.55, "r2SCAN": 6.6}, "binding_energies": {"at_fixed_charge": [{"reaction": "Al_Si(0) + C_Si(+1) → Al_Si–C_Si(+1)", "binding_eV": {"HSE06": 0.8, "PBE0": 0.8, "r2SCAN": 0.81, "r2SCAN_in_the_large_cell": 0.77}}, {"reaction": "Al_Si(0) + C_Si(0) → Al_Si–C_Si(0)", "binding_eV": {"HSE06": 1.14, "PBE0": 1.16, "r2SCAN": 0.84, "r2SCAN_in_the_large_cell": 0.76}}, {"reaction": "Al_Si(-1) + C_Si(0) → Al_Si–C_Si(-1)", "binding_eV": {"HSE06": 0.43, "PBE0": 0.43, "r2SCAN": 0.43, "r2SCAN_in_the_large_cell": 0.37}}], "by_fermi_level_in_HSE06": [{"fermi_level": "the valence band's top", "reaction": "Al_Si(+1) + C_Si(+1) + e⁻ → Al_Si–C_Si(+1)", "binding_eV": {"HSE06": 0.62}}, {"fermi_level": "mid-gap", "reaction": "Al_Si(-1) + C_Si(0) → Al_Si–C_Si(-1)", "binding_eV": {"HSE06": 0.43}}, {"fermi_level": "the conduction band's bottom", "reaction": "Al_Si(-1) + C_Si(-2) → Al_Si–C_Si(-1) + 2 e⁻", "doubt": "Undecided, since in HSE06 it would move by -0.5 eV with the rearranged states that aren't counted.", "binding_eV": {"HSE06": 0.1}}], "between_neutral_defects_in_HSE06": {"binding_eV": {"HSE06": 1.14}, "with_their_carriers_in_the_crystal": []}}, "stable_charges_in_HSE06": [1, 0, -1], "charge_transition_levels": [{"transition": "(+1/0)", "above_valence_band_eV": {"HSE06": 0.46, "PBE0": 0.84, "r2SCAN": 0.03, "r2SCAN_in_the_large_cell": 0.05}, "below_conduction_band_in_HSE06_eV": 7.32}, {"transition": "(0/-1)", "above_valence_band_eV": {"HSE06": 2.03, "PBE0": 2.43, "r2SCAN": 1.26, "r2SCAN_in_the_large_cell": 1.24}, "below_conduction_band_in_HSE06_eV": 5.75}], "parts_alone": {"Al_Si": {"stable_charges_in_HSE06": [1, 0, -1], "charge_transition_levels": [{"transition": "(+1/0)", "above_valence_band_eV": {"HSE06": 0.18, "PBE0": 0.56, "r2SCAN": -0.19, "r2SCAN_in_the_large_cell": -0.17}, "below_conduction_band_in_HSE06_eV": 7.6}, {"transition": "(0/-1)", "above_valence_band_eV": {"HSE06": 1.32, "PBE0": 1.71, "r2SCAN": 0.85, "r2SCAN_in_the_large_cell": 0.85}, "below_conduction_band_in_HSE06_eV": 6.46}]}, "C_Si": {"stable_charges_in_HSE06": [1, 0, -2], "charge_transition_levels": [{"transition": "(+1/0)", "above_valence_band_eV": {"HSE06": 0.8, "PBE0": 1.2, "r2SCAN": 0.06, "r2SCAN_in_the_large_cell": 0.04}, "below_conduction_band_in_HSE06_eV": 6.98}, {"transition": "(0/-2)", "above_valence_band_eV": {"HSE06": 7.62, "PBE0": 8.01, "r2SCAN": 6.61, "r2SCAN_in_the_large_cell": 6.65}, "below_conduction_band_in_HSE06_eV": 0.16}], "levels_of_metastable_charges_between": [{"transition": "(-1/-2)", "above_valence_band_eV": {"HSE06": 7.36, "PBE0": 7.76, "r2SCAN": 6.46, "r2SCAN_in_the_large_cell": 6.46}, "below_conduction_band_in_HSE06_eV": 0.42}]}}, "states": [{"method": "HSE06", "charge": 2, "stable_for_fermi_levels_eV": null, "net_spin_μB": 3, "structure": "One Al lies on a 4-fold site of Si, with 4 O at 1.68 to 1.80 Å. One C lies 0.81 Å from a 4-fold site of Si, with 3 O at 1.26 to 1.28 Å. Those two atoms are 2.91 Å apart. Its largest moments, in μB, are 0.93 on O, 0.69 on O, 0.64 on O and 0.18 on O.", "energy_eV": {"HSE06": 492.993}, "of_which_Kumagai_Oba_correction_eV": 1.203}, {"method": "HSE06", "charge": 1, "stable_for_fermi_levels_eV": [0.0, 0.46], "net_spin_μB": 2, "structure": "One Al lies on a 4-fold site of Si, with 4 O at 1.68 to 1.82 Å. One C lies 0.77 Å from a 4-fold site of Si, with 3 O at 1.25 to 1.29 Å. Those two atoms are 2.95 Å apart. Its largest moments, in μB, are 0.93 on O, 0.72 on O and 0.10 on O.", "energy_eV": {"HSE06": 492.295}, "of_which_Kumagai_Oba_correction_eV": 0.274, "nearest_atoms": ["Al 0.54 -1.19 0.69", "C -0.54 1.19 -0.69", "O -0.21 0.35 0.18", "O 0.11 1.29 -1.79", "O -1.52 2.00 -0.48", "O 1.94 -0.97 1.60", "O 0.50 -2.41 -0.48", "O -0.62 -1.86 1.92", "O -2.07 -0.57 -1.66"], "next_state_found": {"method": "HSE06", "higher_by_eV": {"HSE06": 0.05}, "net_spin_μB": 2, "structure": "One Al lies on a 4-fold site of Si, with 4 O at 1.69 to 1.82 Å. One C lies 0.77 Å from a 4-fold site of Si, with 3 O at 1.25 to 1.29 Å. Those two atoms are 2.96 Å apart. Its largest moments, in μB, are 0.93 on O, 0.73 on O and 0.10 on O."}}, {"method": "HSE06", "charge": 0, "stable_for_fermi_levels_eV": [0.46, 2.03], "net_spin_μB": 1, "structure": "One Al lies on a 4-fold site of Si, with 4 O at 1.71 to 1.84 Å. One C lies 0.76 Å from a 4-fold site of Si, with 3 O at 1.23 to 1.30 Å. Those two atoms are 3.01 Å apart. Its largest moments, in μB, are 0.93 on O.", "energy_eV": {"HSE06": 492.754}, "of_which_Kumagai_Oba_correction_eV": 0, "nearest_atoms": ["Al 0.50 -1.22 0.73", "C -0.50 1.22 -0.73", "O -0.16 0.39 0.11", "O 0.13 1.34 -1.86", "O -1.49 2.03 -0.53", "O -0.58 -1.72 1.96", "O 2.05 -0.95 1.41", "O 0.53 -2.31 -0.58", "O -2.05 -0.50 -1.74"], "next_state_found": {"method": "HSE06", "higher_by_eV": {"HSE06": 0.02}, "net_spin_μB": 1, "structure": "One Al lies on a 4-fold site of Si, with 4 O at 1.70 to 1.84 Å. One C lies 0.67 Å from a 4-fold site of Si, with 3 O at 1.24 to 1.30 Å. Those two atoms are 2.92 Å apart. Its largest moments, in μB, are 0.92 on O."}}, {"method": "HSE06", "charge": -1, "stable_for_fermi_levels_eV": [2.03, 7.78], "net_spin_μB": 0, "structure": "One Al lies on a 4-fold site of Si, with 4 O at 1.73 to 1.77 Å. One C lies on a 4-fold site of Si, with 4 O at 1.32 to 1.41 Å. Those two atoms are 2.90 Å apart.", "energy_eV": {"HSE06": 494.788}, "of_which_Kumagai_Oba_correction_eV": 0.408, "nearest_atoms": ["Al 0.68 -0.96 0.85", "C -0.68 0.96 -0.85", "O 0.07 0.54 0.15", "O -1.53 -0.04 -1.36", "O -1.53 2.00 -0.45", "O 0.10 1.41 -1.93", "O 0.77 -2.17 -0.37", "O -0.33 -1.53 2.13", "O 2.24 -0.71 1.58"], "next_state_found": {"method": "HSE06", "higher_by_eV": {"HSE06": 0.05}, "net_spin_μB": 0, "structure": "One C lies on a 4-fold site of Si, with 4 O at 1.32 to 1.42 Å. One Al lies on a 4-fold site of Si, with 4 O at 1.72 to 1.76 Å. Those two atoms are 2.91 Å apart."}}, {"method": "HSE06", "charge": -2, "stable_for_fermi_levels_eV": null, "net_spin_μB": 1, "structure": "One Al lies 0.32 Å from a 4-fold site of Si, with 4 O at 1.72 to 1.76 Å. One C lies between the sites, with 3 O at 1.30 to 1.39 Å. A 4-fold site of Si is empty, 2.75 Å from the Al and 1.02 Å from the C. Those two atoms are 2.97 Å apart. Its largest moments, in μB, are 0.64 on C and 0.10 on O.", "energy_eV": {"HSE06": 503.514}, "of_which_Kumagai_Oba_correction_eV": 1.528}, {"method": "HSE06", "charge": -3, "stable_for_fermi_levels_eV": null, "net_spin_μB": 0, "structure": "One Al lies on a 4-fold site of Si, with 4 O at 1.71 to 1.76 Å. One C lies between the sites, with 2 O at 1.23 to 1.33 Å and 1 Si at 2.12 Å. A 4-fold site of Si is empty, 2.94 Å from the Al and 2.09 Å from the C. Those two atoms are 2.85 Å apart.", "energy_eV": {"HSE06": 511.426}, "of_which_Kumagai_Oba_correction_eV": 3.194}], "search": {"charges_tried": [-3, -2, -1, 0, 1, 2, 3], "r2SCAN_relaxations_in_the_small_cell": 436, "r2SCAN_relaxations_in_the_main_cell": 49, "HSE06_relaxations": 33}, "host_crystal": {"lattice": "relaxed in r²SCAN", "primitive_cell_Å": ["4.9208 0.0000 0.0000", "-2.4604 4.2615 0.0000", "0.0000 0.0000 5.4165"], "atoms_Å": ["Si 2.3079 0.0000 3.6110", "Si -1.1539 1.9987 1.8055", "Si 1.3064 2.2628 0.0000", "O -1.0889 3.1153 2.9720", "O 0.3069 1.7608 1.1665", "O 0.7820 3.6469 4.7775", "O 3.2424 0.6146 2.4444", "O 1.3715 1.1462 4.2499", "O 2.7673 2.5007 0.6389"], "static_permittivity_in_r2SCAN_xx_yy_zz": [4.4, 4.4, 4.6], "supercells": {"small": {"atoms": 72, "nearest_image_Å": 10.1}, "main": {"atoms": 144, "nearest_image_Å": 13, "matrix": [[-2, 1, 0], [-2, -3, 0], [2, 1, 2]], "k_point": [0.23, -0.23, -0.25]}, "large": {"atoms": 288, "nearest_image_Å": 16.9}}}, "notes_on_the_results": {"notes_with_values_in_HSE06_unless_they_name_another_method": ["Al_Si–C_Si(+3) has a state in which atoms of the host have joined or left their sites, which isn't counted, whether the host or a guest holds the further holes. It would lie under the less positive charges for a Fermi level below 0.26 eV.", "C_Si(-2) has more electrons than such parts usually hold, near the conduction band, so some may be the host's own.", "C_Si(-2) has a state in which atoms of the host have left their sites, which isn't counted, whether the host or a guest holds the further electrons. It would lie under the more positive charges for a Fermi level above 7.39 eV. The state that is given lies 0.45 eV above it.", "C_Si(+2) has a state in which atoms of the host have joined or left their sites, which isn't counted, whether the host or a guest holds the further holes. It would lie under the less positive charges for a Fermi level below 0.59 eV."]}, "run_times": ["search of many r²SCAN relaxations, four at a time, in the small cell, 9 runs (72 atoms): 639 to 2,057 s each on 16 vCPUs (AMD EPYC).", "r²SCAN relaxation, in the main cell, 50 runs: 29 to 327 s each on 8 vCPUs (AMD EPYC, Intel Xeon).", "HSE06 band edges, in the primitive cell (9 atoms): 14 s on 32 vCPUs (AMD EPYC).", "r²SCAN band edges, in the primitive cell, 2 runs (9 atoms): 5 to 16 s each on 32 vCPUs (AMD EPYC).", "HSE06 relaxation, in the main cell, 34 runs: 5 to 19 s each on one H100.", "r²SCAN relaxation, in the large cell: 27 s on 32 vCPUs (AMD EPYC).", "r²SCAN relaxation, in the large cell, 3 runs: 6 to 10 s each on one H100.", "PBE0 relaxation, in the main cell, 4 runs: 5 to 13 s each on one H100.", "PBE0 band edges, in the primitive cell (9 atoms): 12 s on 32 vCPUs (AMD EPYC)."]}